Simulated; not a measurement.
{"conductor": "Pt2Si (space group I4/mmm)", "space_group": "I4/mmm (139)", "shape": "a free-standing (112) film", "atoms_in_the_bare_cut's_repeat": "Pt14Si7", "nominal_thickness_nm_at_r²SCAN's_lattice": 1.43, "series": ["The (112) films of Pt2Si (space group I4/mmm)"], "about": "The ballistic conductance counts the channels that are open along the current, with the atoms at rest. It's the most that this perfect periodic structure could pass, with ideal contacts, and isn't a resistivity: a real line conducts far less once it's longer than a mean free path, and roughness can scatter its surface's states most.", "method": "Plane-wave PAW DFT in VASP, in r²SCAN, PBEsol, RPBE and PBEsol+SOC, at 450 eV, with the datasets Si and Pt, about 15 Å of vacuum and no dipole correction. The structure is r²SCAN's, and in PBEsol and RPBE it's scaled evenly to that method's own bulk volume, without being relaxed again. PBEsol+SOC adds spin–orbit coupling to PBEsol's converged potential, without further self-consistency. The self-consistent run, which gives the work function, has a Gaussian smearing of 0.06 eV, and k-points that span 60 Å or more. In its fixed potential we took the bands and their slopes at 99 k-points in r²SCAN. Our own script then continued each level linearly across its cell of that mesh, found the chemical potential at 300 K, and averaged the number of open channels over the electrons' energies. The bulk's values are calculated likewise, along the same direction. The nominal thickness is that of a layer that holds the conductor's atoms at the bulk's mean volume for an atom. The excess energy is at 0 K, over as much of the bulk crystal as its atoms make. 1 fΩ m² is 10⁻¹⁵ Ω m², and one quantum is 77.5 µS.", "structure_found_by": "It's a flat cut through the crystal. It keeps r²SCAN's bulk lattice along its plane, in the shortest repeat. PBEsol relaxed all its atoms, both as cut and from a shaken start with no symmetry. The shaken one ended no lower, to within 7 meV, so r²SCAN then relaxed the other. Longer repeats and other packings weren't searched, so it needn't be the lowest form, and a real film might reconstruct or break up. r²SCAN's relaxation has 0.1 eV of smearing, and k-points that span 40 Å or more. With those it also tried a start with parallel moments and one with mixed signs. No moment of 0.1 μB stayed that lowers the cell by 3 meV, so the final runs start with no spin.", "tests": "Our sums gave free electrons' exact conductance within 1% in one, two and three dimensions, but they can miscount at a node or a small gap, usually upwards, unless the mesh there is very fine. Several metals' bulk conductances are within about 1% of those that a second code, our DFT code, gave by another method, and CoSi's and CuAl2's within 3%. A finer mesh moved most tested bulks' by at most about 1%. In seven films, of Cu, Ru, Mo, NiAl, MoP, CoSi and NbAs, a cutoff of 600 eV, 5 Å more vacuum, denser k-points or a finer mesh for the bands moved r²SCAN's conductance by at most 1.1%, its excess energy by 0.4% and its work function by 0.03 eV (0.7%). ", "lab_check": "The conductance hasn't been checked against measurements. The work functions missed our check, on 24 clean faces of ten elements, in films of 1.5 nm or more, against Derry, Kern and Worth's recommended values (as arXiv:1902.07811 quotes them). On average r²SCAN's were 0.28 eV (5.9%) off, PBEsol's 0.20 eV (4.2%) and RPBE's 0.41 eV (8.7%), mostly too low, where our mark was 5%. Their changes between faces were 38 to 43% off, against a mark of 35%, though about 89% had the right sign.", "results": {"r²SCAN": {"ballistic_conductance_along": {"[11-1]": {"in_quanta_of_2e2_over_h_per_nm_of_width": 10.7, "per_area_of_the_cross_section_per_fOhm_m2": 0.583, "the_bulk's_per_fOhm_m2": 0.804, "over_the_bulk's": 0.725, "quanta_with_the_chemical_potential_shifted_by_eV": {"-0.2": 10.4, "-0.1": 10.2, "+0.1": 11.9, "+0.2": 12.8}, "conductivity_over_the_bulk's_if_all_states_had_one_lifetime": 0.555}, "[1-10]": {"in_quanta_of_2e2_over_h_per_nm_of_width": 7.36, "per_area_of_the_cross_section_per_fOhm_m2": 0.4, "the_bulk's_per_fOhm_m2": 0.539, "over_the_bulk's": 0.742, "quanta_with_the_chemical_potential_shifted_by_eV": {"-0.2": 7.18, "-0.1": 7.44, "+0.1": 7.25, "+0.2": 6.98}, "conductivity_over_the_bulk's_if_all_states_had_one_lifetime": 0.451}}, "density_of_states_at_the_chemical_potential_per_eV_and_atom_of_the_conductor": 0.304, "the_bulk's_density_of_states": 0.236, "work_function_eV": 5.33, "excess_energy_eV_per_atom": 0.206, "excess_energy_per_nominal_surface_J_m2": 1.52}, "PBEsol": {"lengths_scaled_by": 0.9962, "ballistic_conductance_along": {"[11-1]": {"in_quanta_of_2e2_over_h_per_nm_of_width": 11.0, "per_area_of_the_cross_section_per_fOhm_m2": 0.598, "the_bulk's_per_fOhm_m2": 0.813, "over_the_bulk's": 0.736, "quanta_with_the_chemical_potential_shifted_by_eV": {"-0.2": 9.91, "-0.1": 10.1, "+0.1": 11.7, "+0.2": 12.5}, "conductivity_over_the_bulk's_if_all_states_had_one_lifetime": 0.562}, "[1-10]": {"in_quanta_of_2e2_over_h_per_nm_of_width": 7.44, "per_area_of_the_cross_section_per_fOhm_m2": 0.406, "the_bulk's_per_fOhm_m2": 0.541, "over_the_bulk's": 0.75, "quanta_with_the_chemical_potential_shifted_by_eV": {"-0.2": 7.52, "-0.1": 7.58, "+0.1": 7.21, "+0.2": 6.94}, "conductivity_over_the_bulk's_if_all_states_had_one_lifetime": 0.467}}, "density_of_states_at_the_chemical_potential_per_eV_and_atom_of_the_conductor": 0.318, "the_bulk's_density_of_states": 0.248, "work_function_eV": 5.35, "excess_energy_eV_per_atom": 0.221, "excess_energy_per_nominal_surface_J_m2": 1.64}, "RPBE": {"lengths_scaled_by": 1.0118, "ballistic_conductance_along": {"[11-1]": {"in_quanta_of_2e2_over_h_per_nm_of_width": 11.2, "per_area_of_the_cross_section_per_fOhm_m2": 0.602, "the_bulk's_per_fOhm_m2": 0.784, "over_the_bulk's": 0.768, "quanta_with_the_chemical_potential_shifted_by_eV": {"-0.2": 10.5, "-0.1": 10.1, "+0.1": 12.3, "+0.2": 13.1}, "conductivity_over_the_bulk's_if_all_states_had_one_lifetime": 0.593}, "[1-10]": {"in_quanta_of_2e2_over_h_per_nm_of_width": 7.38, "per_area_of_the_cross_section_per_fOhm_m2": 0.396, "the_bulk's_per_fOhm_m2": 0.533, "over_the_bulk's": 0.743, "quanta_with_the_chemical_potential_shifted_by_eV": {"-0.2": 7.38, "-0.1": 7.29, "+0.1": 7.57, "+0.2": 7.38}, "conductivity_over_the_bulk's_if_all_states_had_one_lifetime": 0.473}}, "density_of_states_at_the_chemical_potential_per_eV_and_atom_of_the_conductor": 0.341, "the_bulk's_density_of_states": 0.258, "work_function_eV": 5.1, "excess_energy_eV_per_atom": 0.162, "excess_energy_per_nominal_surface_J_m2": 1.17}, "PBEsol+SOC": {"lengths_scaled_by": 0.9962, "ballistic_conductance_along": {"[11-1]": {"in_quanta_of_2e2_over_h_per_nm_of_width": 9.9, "per_area_of_the_cross_section_per_fOhm_m2": 0.54, "the_bulk's_per_fOhm_m2": 0.757, "over_the_bulk's": 0.713, "quanta_with_the_chemical_potential_shifted_by_eV": {"-0.2": 8.76, "-0.1": 9.06, "+0.1": 10.3, "+0.2": 9.23}, "conductivity_over_the_bulk's_if_all_states_had_one_lifetime": 0.475}, "[1-10]": {"in_quanta_of_2e2_over_h_per_nm_of_width": 6.68, "per_area_of_the_cross_section_per_fOhm_m2": 0.364, "the_bulk's_per_fOhm_m2": 0.515, "over_the_bulk's": 0.707, "quanta_with_the_chemical_potential_shifted_by_eV": {"-0.2": 5.85, "-0.1": 6.2, "+0.1": 6.29, "+0.2": 5.7}, "conductivity_over_the_bulk's_if_all_states_had_one_lifetime": 0.386}}, "density_of_states_at_the_chemical_potential_per_eV_and_atom_of_the_conductor": 0.356, "the_bulk's_density_of_states": 0.263}}, "agreement_on_the_conductance_per_area": {"[11-1]": {"range_across_methods_as_percent_of_their_mean": 11, "it_is": "below the bulk's in every method"}, "[1-10]": {"range_across_methods_as_percent_of_their_mean": 11, "it_is": "below the bulk's in every method"}}, "inside_the_film": {"about": "In r²SCAN. The shares of the conductance along [11-1] weigh each state by its projections on the atoms' spheres, which favour d orbitals.", "layers": 7, "spacings_of_the_top_layers_in_the_bulk_and_here_A": [[2.037, 1.979], [2.037, 2.015], [2.037, 2.02]], "percent_of_the_conductance_by_layer_from_the_top": [["Pt2Si", 16.7], ["Pt2Si", 13.6], ["Pt2Si", 13.6], ["Pt2Si", 12.3], ["Pt2Si", 13.6], ["Pt2Si", 13.6], ["Pt2Si", 16.7]]}, "structure_in_r²SCAN": {"repeat_A": [[4.0832, 0.0, 0.0], [0.0, 5.5815, 0.0]], "currents'_directions": {"[11-1]": [1.0, 0.0, 0.0], "[1-10]": [0.0, 1.0, 0.0]}, "atoms_A": [["Pt", 2.465, 1.345, 7.628], ["Pt", 2.465, 4.236, 7.628], ["Si", 0.423, 0.0, 7.503], ["Pt", 0.418, 4.178, 9.586], ["Pt", 0.418, 1.403, 9.586], ["Si", 2.46, 2.791, 9.524], ["Pt", 2.452, 1.397, 11.59], ["Pt", 2.452, 4.185, 11.59], ["Si", 0.411, 0.0, 11.562], ["Pt", 0.403, 4.186, 13.6], ["Pt", 0.403, 1.395, 13.6], ["Si", 2.444, 2.791, 13.6], ["Pt", 2.436, 1.397, 15.61], ["Pt", 2.436, 4.185, 15.61], ["Si", 0.395, 0.0, 15.638], ["Pt", 0.387, 4.178, 17.614], ["Pt", 0.387, 1.403, 17.614], ["Si", 2.429, 2.791, 17.676], ["Pt", 2.424, 1.345, 19.572], ["Pt", 2.424, 4.236, 19.572], ["Si", 0.382, 0.0, 19.697]]}, "run_times": ["r²SCAN relaxation of a bulk crystal, in VASP, 2 runs (3 atoms): 96 to 104 s each on 16 vCPUs (AMD EPYC, Intel Xeon).", "r²SCAN bands of a bulk crystal, in VASP (3 atoms): 668 s on 32 vCPUs (AMD EPYC).", "PBEsol relaxation of a bulk crystal, in VASP, 2 runs (3 atoms): 15 to 35 s each on 16 vCPUs (AMD EPYC).", "PBEsol bands of a bulk crystal, in VASP (3 atoms): 210 s on 32 vCPUs (AMD EPYC).", "RPBE relaxation of a bulk crystal, in VASP, 2 runs (3 atoms): 19 to 112 s each on 16 vCPUs (AMD EPYC, Intel Xeon).", "RPBE bands of a bulk crystal, in VASP (3 atoms): 232 s on 32 vCPUs (Intel Xeon).", "PBEsol bands with spin–orbit coupling of a bulk crystal, in VASP (3 atoms): 2,504 s on 32 vCPUs (AMD EPYC).", "PBEsol relaxation of a film, in VASP, 2 runs (21 atoms): 92 to 1,509 s each on 32 vCPUs (AMD EPYC).", "PBEsol relaxation of a film, in VASP, which ended unfinished (21 atoms): 1,168 s on 32 vCPUs (AMD EPYC).", "r²SCAN relaxation of a film, in VASP (21 atoms): 871 s on 32 vCPUs (Intel Xeon).", "r²SCAN single point of a film, in VASP, 2 runs (21 atoms): 947 to 1,558 s each on 32 vCPUs (AMD EPYC, Intel Xeon).", "r²SCAN bands of a film, in VASP (21 atoms): 1,231 s on 32 vCPUs (Intel Xeon).", "r²SCAN single point of a bulk crystal, in VASP (3 atoms): 472 s on 16 vCPUs (AMD EPYC).", "PBEsol bands of a film, in VASP (21 atoms): 742 s on 32 vCPUs (AMD EPYC).", "PBEsol single point of a bulk crystal, in VASP (3 atoms): 155 s on 16 vCPUs (AMD EPYC).", "RPBE bands of a film, in VASP (21 atoms): 531 s on 32 vCPUs (Intel Xeon).", "RPBE single point of a bulk crystal, in VASP (3 atoms): 181 s on 16 vCPUs (AMD EPYC).", "PBEsol bands with spin–orbit coupling of a film, in VASP (21 atoms): 2,606 s on 32 vCPUs (AMD EPYC)."]}